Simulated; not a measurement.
{"formula": "Sr4Zn3Sb8", "space_group": "I-42m", "property": "orbital make-up of the electronic states", "method": {"name": "r²SCAN+rVV10, with Löwdin's projections of the states", "program": "our DFT code", "known_error": "In our tests on 61 crystals, our DFT code and VASP agreed within 0.05 eV on a centre and 1 point on a share nine times in ten, but another choice of orbitals often changes a share by 10 to 60% of itself, and typically moves a centre by 0.1 eV, or by 0.3 for an early metal's d and 0.7 for a metal's p."}, "notes": ["Our DFT code projects the states on free atoms' orbitals, made orthogonal by Löwdin's method, and our own script averages over energy, so counts and shares are approximate.", "A shell's centre is the mean energy of the middle 80% of its filled states, over all its element's atoms, and its marks are the means around their 10% and 90% points. Its count includes its share of the bonds, so a formally empty shell has one too.", "In our tests against measurement (in arXiv:1505.05245 and arXiv:2007.11150), r²SCAN put the d states of Zn and Cd 1.6 to 3.2 eV too high.", "Energies are from the Fermi level, and states are counted down to −17 eV. A shell may have gaps between its marks, so its centre is a mean and needn't be a level. Weight in a distant band can pull a mark far out, and the centre too.", "Densities of states are of both spins, and are converged to about 5%, except beside narrow peaks and in dips. Those at the Fermi level are averaged over about 0.1 eV, so beside a steep edge they take in its tail.", "The rest of the states lies in shells that aren't named, such as most elements' outer s, or in no orbital, as between the atoms. Most metals' empty p shells aren't projected on, so their neighbours' counts and shares take in part of that weight.", "The empty d shell of Sr is projected on for the shares, and not for the counts.", "The d shell of Sr is wide enough to take in part of the neighbours' states, so its weight at the Fermi level can be too high.", "These states are calculated without spin–orbit coupling, which would split Sb 5p."], "structure": {"cell": {"a": 6.158, "c": 22.743}, "sites": [["Sr", "8i", 0.2463, 0.2463, 0.127], ["Zn", "2a", 0, 0, 0], ["Zn", "4c", 0, 0.5, 0], ["Sb", "4d", 0, 0.5, 0.25], ["Sb", "4e", 0, 0, 0.2512], ["Sb", "8i", 0.2455, 0.2455, 0.4305]], "relaxed_in": "r²SCAN+rVV10", "starting_structure": "a calculated one, made by putting other elements into a structure from the Materials Project or the Crystallography Open Database and relaxing it with the learned potential PET-OMat"}, "values": {"filled_shells": {"Zn 3d": {"electrons_per_atom": 10.0, "centre_eV": -7.34, "lower_mark_eV": -7.6, "upper_mark_eV": -7.1}, "Sb 5s": {"electrons_per_atom": 1.8, "centre_eV": -8.9, "lower_mark_eV": -10.5, "upper_mark_eV": -4.9}, "Sb 5p": {"electrons_per_atom": 4.1, "centre_eV": -2.14, "lower_mark_eV": -5.2, "upper_mark_eV": -0.5}}, "states_at_the_fermi_level_per_eV_per_atom": 0.56, "mean_states_per_eV_per_atom_in_ranges_from_the_fermi_level": {"−1.5 to 0 eV": 0.64, "−0.3 to 0 eV": 0.57, "0 to 0.3 eV": 0.38, "0 to 1.5 eV": 0.17}, "shares_at_the_fermi_level_percent": {"Sb 5p": 79, "Sr 4d": 14, "Sb 5s": 3, "Zn 3d": 1, "the rest": 3}, "states_at_the_fermi_level_per_eV_per_atom_of_its_element": {"Sr 4d": 0.3, "Zn 3d": 0.025, "Sb 5s": 0.034, "Sb 5p": 0.82}}, "ground_state": {"method": "r²SCAN+rVV10", "program": "our DFT code", "energy_above_hull_meV_per_atom": 43, "magnetic_order": "none"}, "notes_on_the_results": {"notes": ["Within 1.5 eV of the Fermi level the density of states, per eV and atom and averaged over about 0.1 eV, is highest (0.90) at −1.20 eV. It stays above half of that from −2.53 to −0.58 eV, which reaches beyond those 1.5 eV. Within 1.5 eV of the Fermi level it is lowest (0.048) at +0.65 eV."]}, "run_times": {"this_property": ["Our DFT code, r²SCAN+rVV10 single point with density of states, 2 runs (15 atoms, 6×6×6 k-mesh, 11×11×11 k-mesh for the density of states): 1.8 to 2.6 min each on 16 vCPUs (AMD EPYC).", "Of these, the runs added for the analysis of the shells (methods run: r²SCAN+rVV10) used 28 vCPU-minutes.", "Of these, the runs added for the analysis of the Fermi level (methods run: r²SCAN+rVV10) used 41 vCPU-minutes.", "A calculation may also rest on runs that weren't added for it."]}}